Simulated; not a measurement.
{"formula": "Y2SnTe4", "space_group": "C2/m", "property": "surface energy and band edges", "of": {"face": "(4 0 -1)", "termination": "half a plane of Sn, with Te at 0.16 Å beneath it as cut"}, "method": {"name": "r²SCAN+rVV10 on a slab, with HSE06 for the band edges that are marked so", "program": "dft", "known_error": "In our tests on ten faces, ionisation energies were on average 0.4 eV off in HSE06 and 0.8 in r²SCAN, and up to 1.1 and 1.7 too low (MgO), and seven faces' affinities 0.3 and 0.4 eV off on average, and up to 0.9 and 1.2; the surface energy is untested."}, "notes": ["The cut leaves half of one plane on each side, and a face that ends in a whole plane can have very different values.", "The cut breaks 5.0 Sn–Te (3.16 to 3.18 Å) and 3.3 Y–Te (3.07 Å) bonds per nm², for the two new faces together.", "The slab is bare and stoichiometric. A learned potential (PET-OMat) chose its cut and starting positions, from which r²SCAN+rVV10 relaxed it, with its middle held. A reconstruction may have been missed.", "The values leave out spin–orbit coupling.", "The remaining notes are on the crystal's structure and ground state.", "Without spin–orbit coupling, a narrow gap in r²SCAN+rVV10 of a compound of Sb, Te, Hg or Tl can be too wide as well as too narrow."], "values": {"surface_energy_J_per_m2": 0.36, "ionisation_energy_eV": 4.66, "electron_affinity_eV": 4.03, "ionisation_energy_hse06_eV": 4.74, "electron_affinity_hse06_eV": 3.87, "gap_at_face_eV": 0.62, "tensile_surface_stress_averaged_over_directions_N_per_m": 0.3, "outer_atoms_move_out_from_slab_middle_A": {"Sn": -0.27}}, "structure": {"cell": {"a": 16.38, "b": 4.383, "c": 7.599, "beta": 115.83}, "sites": [["Y", "4i", 0.2619, 0, 0.2768], ["Sn", "2a", 0, 0, 0], ["Te", "4i", 0.1236, 0, 0.4558], ["Te", "4i", 0.3628, 0, 0.0177]], "relaxed_in": "r²SCAN+rVV10", "starting_structure": "a calculated one from the Alexandria database", "slab": {"atoms": 84, "thickness_A": 24.4, "surface_cell": {"a": 8.77, "b": 13.94, "gamma": 81.0}}}, "ground_state": {"method": "r²SCAN+rVV10", "program": "dft", "energy_above_hull_meV_per_atom": 55, "magnetic_order": "none"}, "run_times": {"this_property": ["The learned potential PET-OMat, first guess at the structure, which DFT may not use (7 atoms): 9 s on 4 vCPUs (AMD EPYC).", "The learned potential PET-OMat, screening and relaxations of candidate slabs, 3 runs (at most 128 atoms): from 21 s (1 face) to 2.3 min (15 faces) on 16 vCPUs (AMD EPYC), summing to 3.3 min.", "r²SCAN+rVV10 relaxation in a fixed cell, 6 runs (cell with vacuum): from 31 s (14 atoms, 18 k-points, 7 steps) to 2.7 min (84 atoms, 6 k-points, 4 steps) on 16 vCPUs (Intel Xeon), summing to 7.9 min.", "r²SCAN+rVV10 single point, 10 runs: from 16 s (14 atoms, 28 k-points, cell with vacuum) to 3.2 min (84 atoms, 12 k-points, cell with vacuum) on 16 vCPUs (Intel Xeon), summing to 9.3 min.", "r²SCAN+rVV10 single point, 2 runs: 30 s (14 atoms, 8 k-points, cell with vacuum) and 38 s (7 atoms, 168 k-points) on 4 vCPUs (Intel Xeon).", "r²SCAN+rVV10 single point with band energies, 3 runs (cell with vacuum): from 61 s (21 atoms, 28 k-points, bands at 35 k-points) to 4.9 min (84 atoms, 12 k-points, bands at 17 k-points) on 16 vCPUs (Intel Xeon), summing to 7.6 min.", "r²SCAN+rVV10 single point with band energies, 2 runs (7 atoms, bands at 1 k-point): 12 s (72 k-points) and 12 s (80 k-points) on 4 vCPUs (Intel Xeon).", "HSE06 single point with band energies (7 atoms, 72 k-points, bands at 4 k-points): 37 s on 16 vCPUs (AMD EPYC).", "HSE06 single point, 3 runs (cell with vacuum): from 38 s (14 atoms, 8 k-points) to 5.1 min (56 atoms, 4 k-points) on 16 vCPUs (Intel Xeon), summing to 8.0 min.", "Together these used 9.9 vCPU-hours.", "These runs were for 3 cuts of its faces together."]}}